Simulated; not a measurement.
{"formula": "Hf5ZrN3", "space_group": "C2/m", "property": "band gap", "method": {"name": "HSE06, without phonons or spin–orbit coupling", "program": "dft", "known_error": "In our tests HSE06 closed several narrow gaps, of up to 0.3 eV, and an optical one of 0.75 eV. A zero can also be false where the real crystal has a lower symmetry."}, "notes": ["The calculation keeps the crystal's symmetry, so it could miss a gap that needs orbitals or charges to order, or atoms to pair."], "structure": {"cell": {"a": 9.995, "b": 7.527, "c": 8.25, "beta": 116.04}, "sites": [["Hf", "4g", 0, 0.2957, 0], ["Hf", "4i", 0.2355, 0, 0.0314], ["Hf", "4i", 0.4315, 0, 0.6362], ["Hf", "8j", 0.1663, 0.2041, 0.6673], ["Zr", "4i", 0.0991, 0, 0.3035], ["N", "2a", 0, 0, 0], ["N", "2c", 0, 0, 0.5], ["N", "4i", 0.333, 0, 0.8335], ["N", "4i", 0.3362, 0, 0.3339]], "relaxed_in": "r²SCAN", "starting_structure": "a calculated one from the Alexandria database"}, "values": {"band_gap_eV": 0.0}, "ground_state": {"method": "r²SCAN", "program": "dft", "energy_above_hull_meV_per_atom": 12, "band_gap_eV": 0.0, "band_gap_with_spin_orbit_eV": 0.0, "magnetic_order": "none"}, "run_times": {"this_property": ["HSE06 single point with band energies (18 atoms, 60 k-points, bands at 11 k-points): 14 min on 16 vCPUs (Intel Xeon)."]}}